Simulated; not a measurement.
{"formula": "Hf2Fe3Pt", "space_group": "P6_3/mmc", "property": "Bader charges", "method": {"name": "r²SCAN, with Bader's analysis of the density", "program": "our DFT code", "known_error": "In our tests on over 100 crystals, our DFT code's and VASP's mean charges of an element differed by 0.01 e in the median, and by about 0.3 e at most, in perchlorates, where our DFT code's match a calculation with all the electrons."}, "notes": ["A Bader charge is not an oxidation state: in a salt it's usually smaller, and in an alloy it also counts how the atoms share the space.", "Our own script averages the atoms' charges, and gives any maximum of the density on a bond between two like atoms of a non-metal or metalloid to those atoms.", "Electrons between the atoms, as in an electride, count as an atom's unless the density has a maximum there.", "The values leave out spin–orbit coupling.", "The remaining notes are on the crystal's structure and ground state.", "r²SCAN puts the magnetic metals Cr, Fe and Co too low in energy beside many of their compounds, so one that has been made can seem unstable, most of all where that element is among its competing phases.", "r²SCAN can give a metal moments that are too large, or that the real one lacks, and can choose the wrong order."], "values": {"mean_charges_e": {"Hf": 1.45, "Fe": -0.32, "Pt": -1.92}, "mean_basin_volumes_Å3": {"Hf": 14.2, "Fe": 13.7, "Pt": 21.8}}, "structure": {"cell": {"a": 5.012, "c": 8.379}, "sites": [["Hf", "4f", "1/3", "2/3", 0.0646], ["Fe", "6h", 0.8255, 0.651, 0.25], ["Pt", "2a", 0, 0, 0]], "relaxed_in": "r²SCAN", "starting_structure": "a calculated one from the Alexandria database"}, "ground_state": {"method": "r²SCAN", "program": "our DFT code", "energy_above_hull_meV_per_atom": 84, "magnetic_order": "antiferromagnetic"}, "run_times": {"this_property": ["Our DFT code, r²SCAN single point with Bader charges (12 atoms, 600 k-points, spin-polarised): 93 s on 16 vCPUs (Intel Xeon)."]}}